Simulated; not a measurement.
{"formula": "FeWCl5", "space_group": "C2/c", "property": "electric field gradients and quadrupole couplings", "method": {"name": "r²SCAN+U+rVV10 (U = 2.5 eV on Fe and 3 eV on W)", "program": "dft", "known_error": "In our tests on 74 crystals, none a known magnet or with a U, 83 quadrupole couplings lay typically 10% from the measured ones, but small ones can be far off, and in four salts with nearly degenerate d orbitals Fe's Mössbauer splittings were mostly 1.6 to 3 times too large."}, "notes": ["The gradients are for atoms at rest. Vzz is the tensor's principal value of largest size. A coupling is the size of eQVzz/h, for the isotope's tabulated quadrupole moment Q (Stone, IAEA, INDC(NDS)-0833, 2021). A site's number counts its element's sites in the structure's order.", "Spin–orbit coupling is left out, which can move the gradients at and beside W. In our tests it moved some heavy elements' by next to nothing, and Bi's in Bi₂Se₃ by over half.", "We haven't compared a gradient at W1 and W2 with measurement, so the known error doesn't cover it.", "The gradients are those of the magnetic state, whose order, uneven filling of the orbitals or slight distortion can give a site a gradient or an asymmetry that the structure's symmetry forbids. Where it makes a site's atoms differ, the largest is given. An NQR line leaves out the hyperfine field of that order, which would split it.", "The remaining notes are on the crystal's structure and ground state.", "The magnetic orders were compared without spin–orbit coupling, which is strong on W, and can change which is lowest.", "r²SCAN+U+rVV10 can choose the wrong magnetic order, or give one to a crystal that really has none."], "caution": "The crystal's structure or ground state is in some doubt; see the notes after the results.", "values": {"sites": {"Fe1": {"Vzz_1e21_V_per_m2": 18.9, "asymmetry": 0.19}, "Fe2": {"Vzz_1e21_V_per_m2": 18.9, "asymmetry": 0.2}, "W1": {"Vzz_1e21_V_per_m2": -8.26, "asymmetry": 0.08}, "W2": {"Vzz_1e21_V_per_m2": -7.75, "asymmetry": 0.07}, "Cl1": {"Vzz_1e21_V_per_m2": -13.9, "asymmetry": 0.18, "Vzz_axis": "at 90° to its shortest bond (to W)", "isotope": "35Cl", "quadrupole_coupling_size_MHz": 27.4, "highest_NQR_line_MHz": 13.8}, "Cl2": {"Vzz_1e21_V_per_m2": -10.7, "asymmetry": 0.71, "Vzz_axis": "at 88° to its shortest bond (to Fe)", "isotope": "35Cl", "quadrupole_coupling_size_MHz": 21.2, "highest_NQR_line_MHz": 11.5}, "Cl3": {"Vzz_1e21_V_per_m2": 5.82, "asymmetry": 0.56, "Vzz_axis": "towards a neighbouring W", "isotope": "35Cl", "quadrupole_coupling_size_MHz": 11.5, "highest_NQR_line_MHz": 6.05}, "Cl4": {"Vzz_1e21_V_per_m2": 5.89, "asymmetry": 0.59, "Vzz_axis": "towards a neighbouring W", "isotope": "35Cl", "quadrupole_coupling_size_MHz": 11.6, "highest_NQR_line_MHz": 6.15}, "Cl5": {"Vzz_1e21_V_per_m2": -10.8, "asymmetry": 0.72, "Vzz_axis": "at 87° to its shortest bond (to Fe)", "isotope": "35Cl", "quadrupole_coupling_size_MHz": 21.4, "highest_NQR_line_MHz": 11.6}}}, "structure": {"cell": {"a": 6.289, "b": 17.773, "c": 11.828, "beta": 99.97}, "sites": [["Fe", "4e", 0, 0.0437, 0.25], ["Fe", "4e", 0, 0.6577, 0.25], ["W", "4e", 0, 0.2532, 0.25], ["W", "4e", 0, 0.448, 0.25], ["Cl", "8f", 0.1182, 0.3506, 0.1265], ["Cl", "8f", 0.1392, 0.0459, 0.6305], ["Cl", "8f", 0.1229, 0.4502, 0.6324], ["Cl", "8f", 0.1225, 0.1514, 0.1319], ["Cl", "8f", 0.1388, 0.2527, 0.6312]], "relaxed_in": "r²SCAN+U+rVV10 (U = 2.5 eV on Fe and 3 eV on W)", "starting_structure": "a measured one from the Crystallography Open Database"}, "ground_state": {"method": "r²SCAN+U+rVV10", "program": "dft", "energy_above_hull_meV_per_atom": 13, "magnetic_order": "ferrimagnetic"}, "notes_on_the_results": {"notes": ["By Löwdin's projections, Cl1's p orbital along the axis of Vzz holds 1.93 electrons, and the two across it 1.72 each on average; Cl2's p orbital along the axis of Vzz holds 1.94 electrons, and the two across it 1.78 each on average; Cl5's p orbital along the axis of Vzz holds 1.94 electrons, and the two across it 1.78 each on average. These counts move charge from anions to cations, so they compare only between sites with like neighbours, and to about 0.03 electron. In our tests such counts followed large changes of a gradient, but not always those of about 10%.", "The remaining notes are on the crystal's structure and ground state.", "Its cell's b ends 6% longer than in the measured structure from which it began, which is beyond the usual error.", "Its opposed Fe and W moments are equal, as in an antiferromagnet, and it counts as ferrimagnetic only because no symmetry relates their sites.", "The electrons with a U may settle in several states, and this is the lowest that a search found in this cell.", "The gap in r²SCAN+U+rVV10 may be too narrow, but a U on Mo or W can also open a gap in a crystal that is really a metal.", "A U works against bonds between atoms of Mo or W, and favours moments in their place: in our tests with r²SCAN, it removed the pairs of MoO₂'s measured structure, and took the real La₂Mo₂O₇ from 9 to 67 meV per atom above the hull. Here such atoms have moments and lie near enough to bond, so those moments, the structure and any gap may be false, and the crystal may seem more stable than it is."]}, "run_times": {"this_property": ["r²SCAN+U+rVV10 single point with electric field gradients (28 atoms, 72 k-points, spin-polarised): 1.7 min on 16 vCPUs (AMD EPYC).", "r²SCAN+U+rVV10 single point (28 atoms, 72 k-points, spin-polarised): 1.8 min on 16 vCPUs (AMD EPYC).", "Together these used 56 vCPU-minutes."]}}